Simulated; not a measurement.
{"property": "core-level binding energies and their shifts (XPS)", "surface": "hydroxylated wurtzite ZnO(0001), with 5.6 bridging OH per nm²", "species": "SiF4 (silicon tetrafluoride), adsorbed whole. Its Si is bonded to 1 O of the surface. Within the slab 4 Zn–O bonds opened and 1 Zn–O bond formed.", "structure_from": "r²SCAN+rVV10 in our DFT code relaxed it, after a search with a learned potential. It's the lowest structure found in which the adsorbate stays whole, and its reactions, which may lead lower, weren't searched for. In that functional it lies at -1.90 eV from the clean slab and the free adsorbate.", "series": ["Core levels after adsorption of the compounds SiX4 on hydroxylated wurtzite ZnO(0001), with 5.6 bridging OH per nm², changing the ligands", "Core levels after adsorption of SiF4 on hydroxylated (0001) faces of semiconductors, changing the compound", "Core levels after adsorption of SiF4 on hydroxylated crystalline oxides, changing the oxide"], "slab": "The slab was cut from the bulk crystal, with 4 bilayers, of which the lowest 2 are held. It has one OH for every two top Zn, at places that were sought with the learned potential PET-MAD and ranked in r²SCAN+rVV10. Its back has H on half of the O, which fills its bands. Here its cell has 12 H, 54 O, 48 Zn, Si and 4 F in all, on 1.08 nm², which makes 0.92 of the added species per nm². The slab is undoped, so the field of the crystal's spontaneous polarisation isn't screened by carriers.", "definition": "A binding energy is the energy that takes one electron out of that atom's core shell, with the other electrons relaxed and the nuclei held, as in the main line of an X-ray photoelectron spectrum (XPS). It counts from the clean face's vacuum level, with the substrate's own lines held where they are on the clean face, as spectra are aligned in practice. A measured spectrum counts from the sample's Fermi level, and so lies several eV lower, so it's the distances between the lines here, the substrate's included, that compare with one. A shift is this line less the other, so that a positive one is a higher binding energy. Its initial-state part is the change in the depth of the shell's Kohn–Sham level without a hole, and its final-state part is the rest, which is negative where the hole is better screened. Satellites, multiplets and vibrations are left out.", "method": "Plane-wave PAW DFT in VASP 6.6.1, in r²SCAN, HSE06 and PBEsol, all on that one structure, with a cutoff of 450 eV, real-space projectors, Gaussian smearing of 0.05 eV, the Γ point, and the Coulomb kernel cut off across the vacuum. The PAW files are H, O, Zn, Si_GW and F. Each energy is the difference of two self-consistent total energies, with and without the hole (ΔSCF). The hole is spherical and has no spin, and the rest of the core is frozen. The runs have no spin. The electron leaves the slab. Our own classical correction turns the thin slab, with a hole in every cell, into a thick solid with one hole. It treats the hole as a charge in a layered dielectric (after Komsa and Pasquarello, Phys. Rev. Lett. 110, 095505, 2013), whose permittivity is the slab's own answer to a field in r²SCAN. With a hole the bands' fillings are held, with few or no empty bands, so VASP's warnings of too few bands and of their order are expected. The energy is minimised until a step gains under 3 meV, or for at most 16 steps (twice, if those still gain over 30), in PBEsol from the ground state's orbitals, and then in each other functional from the last one's. That aims at the state which grows out of the ground state, though where the hole pulls an empty level down, electrons can drift into it. Charges are Bader's, from critic2, and count the hole's own. They're only a rough guide to a shift, since a hole makes its atom's basin swell, and the border between two atoms of one element moves easily. So a species' gain of Bader electrons overstates what the hole draws from the slab, most of all where its atom is bonded to the surface. A bond here is a distance within about 0.4 Å of the sum of two covalent radii.", "scale": "The calculation gives only differences, so each functional is made to match one measured line of each element, which no shift depends on: Si 2p3/2 at 107.1 eV in SiH4 gas (our estimate from the 107.3 eV that Ozaki et al., 2016 give for Si 2p, which we take for the doublet's centre); F 1s at 694.31 eV in HF gas (as given by Beach, 1985); O 1s at 539.9 eV in H2O gas (as given by Ozaki et al., 2016); Zn 2p3/2 at 1021.8 eV from the Fermi level in zinc (as given by the X-Ray Data Booklet), with HSE06 made to match r²SCAN on ZnMe2 gas instead. ", "known_errors": "Our lab check was on OH, water and small molecules on oxides, half of them on TiO₂. r²SCAN missed 14 measured shifts between two lines of one element in one sample by 0.30 eV on average, or 11% of their mean size (HSE06 by 0.31 eV and PBEsol by 0.29 eV), and by 1.1 at most, and had the right sign in 14 of the 14 of 0.2 eV or more. It missed 4 distances between lines of unlike elements by 0.34 eV on average, or 0.16% (HSE06 by 0.26 eV and PBEsol by 0.53 eV), and by 0.5 at most. That met our own marks. It had no case like this one, with such a species on this sort of substrate, so these values' errors may be larger. The scale of Zn is set in a metallic crystal, and carries over to other materials less well. On such scales r²SCAN's binding energies of gases were off from measurements by -0.1 to +0.1 eV for Sn, -1.2 to -0.3 eV for Ti, -1.1 to -0.3 eV for Cr, +0.3 to +0.4 eV for Fe and +0.2 to +0.9 eV for Co (at most 0.3%), and no other element was tested. A distance between such a line and another element's has that error too, and shifts between like compounds should be surer. On the molecules by which we chose the PAW files, r²SCAN's shifts differed on average from those of all-electron PySCF, whose whole core relaxes, by 0.18 eV for Si (7%; 6 molecules; 0.11 eV in the final-state part alone), 0.03 eV for F (3%; 8 molecules; 0.01 eV in the final-state part alone), 0.03 eV for O (2%; 8 molecules; 0.05 eV in the final-state part alone) and 0.14 eV for Zn (6%; 3 molecules; 0.29 eV in the final-state part alone). In tests on a few insulators and semiconductors, a line moved by 0.03 eV on average and 0.16 at most with the holes twice as far apart, at the same coverage (21 holes, in PBEsol); by 0.03 eV on average and 0.10 at most with a thicker slab (9 holes, in PBEsol); by 0.01 eV on average and 0.08 at most with a finer k-mesh (15 holes, in PBEsol); by 0.03 eV on average and 0.13 at most with a cutoff of 600 eV and exact projectors (9 holes, in r²SCAN). Between our thin slabs of one compound, the distance of the substrate's own lines from each other varies by up to about 0.4 eV (0.7 in SrTiO₃). No shift of a surface species from a free molecule was checked against measurements, and such a one also has the error of the face's vacuum level. The lines are for this coverage, and include the field of the species in the other cells. In three PBEsol tests outside metals, a quarter of the coverage moved a line by 0.14 to 0.37 eV, or 14 to 27% of the species' change to the vacuum level. A line also depends on its structure: bonds 0.02 Å shorter moved one molecule's Hf 4f by 0.22 eV.", "substrate": {"about": "Its own lines are of a hole on one atom near the clean slab's middle, which is only 5 Å under its outermost atoms, moved by their initial-state shifts to the mean of that element's atoms there.", "doubt": "This polar slab has a field of its own, which tilted the inner levels by about 0.14 eV a bilayer in a PBEsol test of one ending. That lowers the top's lines against the substrate's own by roughly 0.2 eV, which isn't taken out, and can be most of a shift.", "binding_energy_eV": {"Zn 2p3/2": {"r²SCAN": 1024.07, "HSE06": 1024.06, "PBEsol": 1024.09}, "O 1s": {"r²SCAN": 533.28, "HSE06": 533.11, "PBEsol": 533.52}}, "standard_deviation_of_those_atoms'_levels_in_r²SCAN_eV": {"Zn": 0.13, "O": 0.07}, "electronic_permittivity_in_the_slab's_middle_in_r²SCAN": 4.5, "change_of_the_vacuum_level_from_the_clean_face's_in_r²SCAN_eV": 1.49}, "lines": [{"line": "Si 2p3/2", "atom": "Si1", "which_is": "Si in SiF4, bonded to 4 F, and to O of the surface", "atoms_like_it_with_itself": 1, "bond_lengths_ang": {"F": [1.58, 1.67, 1.68, 1.68], "surface O": [1.7]}, "height_over_the_clean_face's_outermost_heavy_atom_ang": 1.1, "binding_energy_eV": {"r²SCAN": 107.26, "HSE06": 107.33, "PBEsol": 106.9}, "shifts": [{"from": "free SiF4's Si bonded to 4 F", "eV": {"r²SCAN": -4.61, "HSE06": -4.65, "PBEsol": -4.7}, "initial-state_part_in_r²SCAN_eV": -2.56, "final-state_part_in_r²SCAN_eV": -2.05}], "in_r²SCAN": {"bader_charge_without_and_with_the_hole_e": [3.27, 3.52], "species'_gain_of_bader_electrons_with_the_hole": 0.32, "correction_for_the_hole's_images_already_included_eV": 3.17}}, {"line": "F 1s", "atom": "F2", "which_is": "F in SiF4, bonded to Si", "atoms_like_it_with_itself": 4, "bond_lengths_ang": {"Si": [1.58]}, "height_over_the_clean_face's_outermost_heavy_atom_ang": 2.7, "binding_energy_eV": {"r²SCAN": 690.01, "HSE06": 689.96, "PBEsol": 689.92}, "shifts": [{"from": "free SiF4's F bonded to Si", "eV": {"r²SCAN": -4.56, "HSE06": -4.6, "PBEsol": -4.61}, "initial-state_part_in_r²SCAN_eV": -3.19, "final-state_part_in_r²SCAN_eV": -1.37}], "in_r²SCAN": {"bader_charge_without_and_with_the_hole_e": [-0.84, 0.01], "species'_gain_of_bader_electrons_with_the_hole": 0.14, "range_of_the_like_atoms'_initial-state_shifts_from_this_one_eV": [-0.12, 0.08], "correction_for_the_hole's_images_already_included_eV": 3.48}}, {"line": "O 1s", "atom": "O3", "which_is": "surface O bonded to H and Zn, and to Si of the species", "atoms_like_it_with_itself": 1, "bond_lengths_ang": {"H": [0.99], "Zn": [2.05], "species Si": [1.7]}, "hydrogen_bonds": ["donated to O, 1.72 Å from the H"], "height_over_the_clean_face's_outermost_heavy_atom_ang": 0.6, "binding_energy_eV": {"r²SCAN": 535.53, "HSE06": 535.5, "PBEsol": 535.49}, "shifts": [{"from": "the substrate's own line", "eV": {"r²SCAN": 2.25, "HSE06": 2.39, "PBEsol": 1.96}, "initial-state_part_in_r²SCAN_eV": 0.67, "final-state_part_in_r²SCAN_eV": 1.58}], "in_r²SCAN": {"bader_charge_without_and_with_the_hole_e": [-1.46, -0.94], "correction_for_the_hole's_images_already_included_eV": 3.05}}, {"line": "Zn 2p3/2", "atom": "Zn4", "which_is": "surface Zn bonded to 4 O", "atoms_like_it_with_itself": 4, "bond_lengths_ang": {"O": [1.94, 1.96, 1.96, 2.09]}, "height_over_the_clean_face's_outermost_heavy_atom_ang": -1.3, "binding_energy_eV": {"r²SCAN": 1024.45, "HSE06": 1024.5, "PBEsol": 1024.42}, "shifts": [{"from": "the substrate's own line", "eV": {"r²SCAN": 0.38, "HSE06": 0.44, "PBEsol": 0.33}, "initial-state_part_in_r²SCAN_eV": 0.18, "final-state_part_in_r²SCAN_eV": 0.2}], "in_r²SCAN": {"bader_charge_without_and_with_the_hole_e": [1.28, 1.86], "range_of_the_like_atoms'_initial-state_shifts_from_this_one_eV": [-0.02, 0.3], "correction_for_the_hole's_images_already_included_eV": 2.79}}, {"line": "O 1s", "atom": "O5", "which_is": "surface O bonded to H and 2 Zn", "atoms_like_it_with_itself": 1, "bond_lengths_ang": {"H": [0.96], "Zn": [2.07, 2.09]}, "hydrogen_bonds": ["accepted from O, 1.72 Å from the H"], "height_over_the_clean_face's_outermost_heavy_atom_ang": 0.2, "binding_energy_eV": {"r²SCAN": 534.67, "HSE06": 534.59, "PBEsol": 534.74}, "shifts": [{"from": "the substrate's own line", "eV": {"r²SCAN": 1.39, "HSE06": 1.48, "PBEsol": 1.22}, "initial-state_part_in_r²SCAN_eV": 0.3, "final-state_part_in_r²SCAN_eV": 1.09}], "in_r²SCAN": {"bader_charge_without_and_with_the_hole_e": [-1.27, -0.82], "correction_for_the_hole's_images_already_included_eV": 2.95}}], "agreement_of_the_functionals": {"shifts_whose_sign_they_agree_on": 5, "shifts_whose_sign_they_disagree_on": 0, "their_mean_span": "0.19 eV, or 7% of the shifts' mean size"}, "clean_face's_top_atoms'_binding_energies_in_r²SCAN_eV": ["O bonded to H and 3 Zn, 0.0 Å deep: 534.63", "Zn bonded to 5 O, 1.1 Å deep: 1024.53", "Zn bonded to 4 O, 1.4 Å deep: 1024.38", "O bonded to 4 Zn, 1.7 Å deep: 533.29", "O bonded to 4 Zn, 2.1 Å deep: 533.06"], "structure": {"about": "In Å, with z along the outward normal. The atoms with lines are numbered, and the rest of the species and the slab's nearest atoms follow.", "cell_ang": [[11.174, 0.0, 0.0], [-5.587, 9.677, 0.0], [0.0, 0.0, 24.0]], "atoms": ["Si1 0.00 0.00 0.00", "F2 0.03 0.05 1.58", "O3 -1.01 1.25 -0.55", "Zn4 -3.63 2.68 -2.46", "O5 -3.64 1.24 -0.95", "F 1.00 -1.29 -0.37", "F 1.29 0.98 -0.41", "F -1.27 -1.08 -0.25", "H -4.31 1.21 -0.26", "H -1.99 1.12 -0.49", "O -5.50 2.85 -2.93", "O -2.51 1.27 -3.25", "O -2.68 4.29 -3.06", "Zn -0.71 1.33 -2.58", "Zn -3.59 -0.18 -2.46", "Zn -0.85 -2.11 -2.29", "H -1.89 -3.42 -0.21", "Zn 2.12 -0.42 -2.37", "H 3.58 -0.43 -0.20", "O 0.16 -0.43 -2.86", "O -1.88 -3.63 -1.15", "H 3.48 2.81 -0.18", "Zn 2.12 2.89 -2.44", "O 3.84 -0.40 -1.12", "Zn -5.45 2.87 -4.90", "O -5.46 -0.30 -2.98", "O 3.69 2.86 -1.12", "O 2.81 1.23 -3.17", "O 0.20 3.03 -2.88", "O -2.66 -1.79 -3.04", "Zn -2.62 1.27 -5.17", "Zn 4.60 1.25 -2.25"]}, "run_times": ["the ground state of a slab in VASP, in PBEsol and then r²SCAN and then HSE06, with its answer to a field (119 atoms): 2,465 s on 16 vCPUs (Intel Xeon).", "a core hole of a slab in VASP, in PBEsol and then r²SCAN and then HSE06, 5 runs (119 atoms): 1,409 to 2,288 s each on 16 vCPUs (AMD EPYC, Intel Xeon)."]}